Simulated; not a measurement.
{"formula": "NaHSO4·H2O", "space_group": "Cc", "property": "phonon spectrum", "method": {"name": "harmonic phonons by finite displacements in r²SCAN", "program": "The DFT code for the forces and phonopy 4.13 for the interpolation, with our own scripts for the force constants and sums", "known_error": "In our tests of r²SCAN on insulators without moments, the highest optical frequency at Γ, without any longitudinal shift, was typically 1.3% from the measured one (91 crystals) and the entropy at 298 K 1.2% (62), with nine in ten within about 6 and 4%, but one soft polar mode was 30% too low."}, "notes": ["The force constants are from frozen waves at 6 distinct wavevectors, on a superlattice that is at least 10 Å across. One further wave was calculated apart, and the interpolation doesn't use it.", "The LO–TO splitting is from Born charges and ε∞ found by perturbation theory with r²SCAN.", "The optical frequencies at Γ are without the shift of the longitudinal modes.", "The sums over the modes are given whether or not the crystal survives to each temperature, and leave out anharmonicity and thermal expansion.", "An instability between the calculated wavevectors could be missed, as could a weak one to a uniform strain.", "The Debye temperature is that of a Debye spectrum with the same mean frequency, and can lie far from the usual one, which rests on the sound waves.", "Wavevectors q are in the reciprocal axes of the conventional cell.", "The remaining notes are on the crystal's structure and ground state.", "The gap in r²SCAN is typically 20 to 30% too narrow, by our tests."], "caution": "Some of these results are doubtful; see the notes after them.", "values": {"has_imaginary_modes": false, "highest_frequency_cm-1": 3632, "optical_frequencies_at_gamma_cm-1": [60, 87, 92, 97, 101, 115, 123, 137, 142, 151, 165, 167, 171, 194, 197, 207, 217, 235, 250, 287, 298, 405, 418, 434, 462, 528, 532, 564, 568, 576, 579, 599, 600, 665, 667, 697, 698, 835, 843, 854, 863, 1037, 1076, 1188, 1193, 1230, 1242, 1315, 1326, 1669, 1672, 2993, 3064, 3574, 3580, 3608, 3611], "highest_longitudinal_frequency_at_gamma_cm-1": 3632, "frequencies_at_zone_boundary_cm-1": {"q = (0, 0, 1/2)": [49, 49, 57, 57, 81, 81, 103, 103, 122, 122, 134, 134, 153, 153, 169, 169, 195, 195, 220, 220, 248, 248, 295, 295, 412, 412, 448, 448, 533, 533, 570, 570, 582, 582, 602, 602, 678, 678, 700, 700, 844, 844, 870, 870, 1073, 1073, 1194, 1194, 1244, 1244, 1323, 1323, 1671, 1671, 3055, 3055, 3576, 3576, 3610, 3610], "q = (1/2, 1/2, 1/2)": [58, 66, 75, 79, 83, 96, 103, 109, 114, 122, 132, 145, 153, 154, 172, 183, 189, 199, 209, 221, 232, 240, 295, 296, 410, 412, 448, 450, 532, 535, 566, 569, 578, 587, 599, 604, 660, 682, 695, 705, 838, 848, 860, 863, 1054, 1060, 1188, 1204, 1236, 1270, 1318, 1331, 1670, 1678, 3028, 3053, 3574, 3584, 3610, 3627], "q = (1, 0, 0)": [60, 69, 73, 87, 88, 101, 103, 117, 118, 124, 134, 140, 148, 160, 163, 178, 192, 196, 217, 227, 235, 237, 287, 296, 407, 411, 437, 468, 526, 532, 566, 572, 580, 586, 597, 598, 657, 672, 690, 714, 829, 850, 857, 865, 1039, 1068, 1194, 1218, 1240, 1252, 1309, 1335, 1672, 1685, 2996, 3072, 3572, 3582, 3619, 3623], "q = (1/2, 1/2, 0)": [62, 68, 68, 77, 89, 92, 97, 110, 120, 126, 130, 142, 158, 159, 165, 180, 191, 197, 210, 219, 233, 250, 288, 298, 406, 414, 436, 461, 533, 548, 563, 568, 578, 585, 597, 602, 662, 669, 696, 703, 831, 852, 858, 864, 1039, 1071, 1188, 1210, 1236, 1258, 1312, 1340, 1673, 1676, 2995, 3071, 3574, 3583, 3611, 3628], "q = (1, 0, 1/2)": [75, 75, 84, 84, 92, 92, 107, 107, 124, 124, 137, 137, 152, 152, 169, 169, 191, 191, 221, 221, 240, 240, 291, 291, 410, 410, 451, 451, 531, 531, 568, 568, 589, 589, 596, 596, 662, 662, 699, 699, 848, 848, 857, 857, 1054, 1054, 1204, 1204, 1244, 1244, 1327, 1327, 1678, 1678, 3035, 3035, 3576, 3576, 3621, 3621]}, "dispersion_cm-1": {"(ζ, 0, 0)": {"ζ = 0": [0, 0, 0, 60, 87, 92, 97, 103, 115, 123, 137, 145, 151, 165, 167, 180, 195, 197, 217, 222, 235, 251, 287, 298, 406, 418, 435, 462, 528, 556, 564, 568, 579, 594, 599, 600, 665, 667, 698, 704, 835, 854, 861, 863, 1041, 1076, 1193, 1203, 1233, 1242, 1315, 1346, 1669, 1672, 2994, 3064, 3574, 3580, 3611, 3631], "ζ = 1/2*": [23, 48, 79, 86, 86, 100, 104, 105, 116, 118, 126, 148, 152, 166, 178, 180, 188, 196, 215, 222, 239, 243, 288, 299, 407, 414, 437, 460, 543, 545, 562, 566, 578, 590, 598, 598, 663, 667, 696, 705, 832, 855, 857, 864, 1041, 1070, 1199, 1205, 1236, 1248, 1313, 1340, 1671, 1676, 2995, 3069, 3576, 3578, 3615, 3625], "ζ = 1": [60, 69, 73, 87, 88, 101, 103, 117, 118, 124, 134, 140, 148, 160, 163, 178, 192, 196, 217, 227, 235, 237, 287, 296, 407, 411, 437, 468, 526, 532, 566, 572, 580, 586, 597, 598, 657, 672, 690, 714, 829, 850, 857, 865, 1039, 1068, 1194, 1218, 1240, 1252, 1309, 1335, 1672, 1685, 2996, 3072, 3572, 3582, 3619, 3623]}, "(0, ζ, 0)": {"ζ = 0": [0, 0, 0, 60, 87, 94, 97, 101, 115, 123, 137, 142, 152, 167, 171, 178, 194, 207, 209, 233, 237, 250, 287, 300, 405, 418, 434, 462, 529, 532, 563, 569, 576, 579, 600, 609, 667, 667, 697, 705, 841, 843, 854, 870, 1037, 1079, 1188, 1197, 1230, 1289, 1316, 1326, 1669, 1682, 2993, 3085, 3573, 3589, 3608, 3621], "ζ = 1/2*": [32, 53, 75, 83, 83, 89, 102, 106, 115, 124, 128, 148, 152, 160, 170, 182, 188, 195, 204, 226, 237, 248, 287, 298, 406, 414, 436, 465, 520, 537, 564, 567, 576, 584, 598, 605, 660, 670, 697, 706, 833, 848, 854, 869, 1038, 1073, 1192, 1204, 1237, 1274, 1312, 1331, 1670, 1683, 2995, 3076, 3573, 3587, 3614, 3622], "ζ = 1": [60, 69, 73, 87, 88, 101, 103, 117, 118, 124, 134, 140, 148, 160, 163, 178, 192, 196, 217, 227, 235, 237, 287, 296, 407, 411, 437, 468, 526, 532, 566, 572, 580, 586, 597, 598, 657, 672, 690, 714, 829, 850, 857, 865, 1039, 1068, 1194, 1218, 1240, 1252, 1309, 1335, 1672, 1685, 2996, 3072, 3572, 3582, 3619, 3623]}, "(0, 0, ζ)": {"ζ = 0": [0, 0, 0, 60, 87, 92, 97, 103, 120, 123, 139, 150, 151, 165, 167, 172, 195, 197, 217, 221, 235, 253, 294, 298, 406, 418, 435, 462, 528, 539, 568, 573, 579, 583, 599, 600, 665, 697, 698, 701, 835, 852, 863, 878, 1070, 1076, 1192, 1193, 1242, 1250, 1315, 1329, 1669, 1672, 3046, 3064, 3573, 3580, 3609, 3611], "ζ = 1/4*": [28, 30, 50, 58, 77, 90, 98, 103, 121, 124, 134, 149, 150, 157, 170, 171, 195, 196, 217, 222, 240, 251, 294, 297, 408, 416, 439, 457, 530, 538, 569, 572, 581, 583, 600, 601, 668, 690, 698, 702, 838, 850, 865, 875, 1071, 1075, 1193, 1194, 1242, 1247, 1317, 1327, 1669, 1672, 3048, 3062, 3574, 3579, 3609, 3610], "ζ = 1/2": [49, 49, 57, 57, 81, 81, 103, 103, 122, 122, 134, 134, 153, 153, 169, 169, 195, 195, 220, 220, 248, 248, 295, 295, 412, 412, 448, 448, 533, 533, 570, 570, 582, 582, 602, 602, 678, 678, 700, 700, 844, 844, 870, 870, 1073, 1073, 1194, 1194, 1244, 1244, 1323, 1323, 1671, 1671, 3055, 3055, 3576, 3576, 3610, 3610]}}, "density_of_states": {"bin_width_cm-1": 200, "percent_of_modes": [30, 10, 18, 8, 7, 5, 8, 0, 3, 0, 0, 0, 0, 0, 0, 3, 0, 3, 3]}, "mean_frequency_cm-1": 827, "mean_frequency_by_element_cm-1": {"Na": 180, "H": 1683, "S": 671, "O": 474}, "debye_temperature_of_the_mean_frequency_K": 1586, "widest_gap_cm-1": 1308, "branch_groups": [{"branches": 22, "range_cm-1": [0, 253], "kinetic_energy_percent": {"O": 65, "Na": 23}}, {"branches": 2, "range_cm-1": [287, 300], "kinetic_energy_percent": {"O": 49, "Na": 47}}, {"branches": 2, "range_cm-1": [405, 418], "kinetic_energy_percent": {"O": 97}}, {"branches": 2, "range_cm-1": [434, 468], "kinetic_energy_percent": {"O": 91}}, {"branches": 2, "range_cm-1": [520, 556], "kinetic_energy_percent": {"H": 79, "O": 17}}, {"branches": 6, "range_cm-1": [562, 609], "kinetic_energy_percent": {"O": 70, "S": 18, "H": 12}}, {"branches": 4, "range_cm-1": [657, 716], "kinetic_energy_percent": {"H": 87, "O": 11}}, {"branches": 4, "range_cm-1": [829, 880], "kinetic_energy_percent": {"H": 48, "O": 37, "S": 15}}, {"branches": 2, "range_cm-1": [1037, 1079], "kinetic_energy_percent": {"O": 83, "S": 16}}, {"branches": 2, "range_cm-1": [1187, 1218], "kinetic_energy_percent": {"O": 52, "S": 37, "H": 11}}, {"branches": 2, "range_cm-1": [1230, 1289], "kinetic_energy_percent": {"O": 53, "S": 43}}, {"branches": 2, "range_cm-1": [1309, 1346], "kinetic_energy_percent": {"H": 78, "O": 12, "S": 11}}, {"branches": 2, "range_cm-1": [1669, 1685], "kinetic_energy_percent": {"H": 93}}, {"branches": 2, "range_cm-1": [2993, 3085], "kinetic_energy_percent": {"H": 93}}, {"branches": 2, "range_cm-1": [3572, 3589], "kinetic_energy_percent": {"H": 96}}, {"branches": 2, "range_cm-1": [3608, 3632], "kinetic_energy_percent": {"H": 93}}], "zero_point_energy_meV_per_atom": 153.8, "vibrational_free_energy_meV_per_atom": {"50 K": 154, "100 K": 152, "200 K": 143, "298 K": 129, "600 K": 58, "1000 K": -80}, "vibrational_entropy_J_per_K_mol_atoms": {"50 K": 1.7, "100 K": 5.2, "200 K": 11.4, "298 K": 16.4, "600 K": 27.9, "1000 K": 38.2}, "isochoric_heat_capacity_J_per_K_mol_atoms": {"50 K": 3.3, "100 K": 6.9, "200 K": 11.1, "298 K": 14.0, "600 K": 18.8, "1000 K": 21.3}, "isochoric_specific_heat_at_298_K_J_per_g_K": 1.02, "mean_on_site_force_constant_N_per_m": {"Na": 52, "H": 258, "S": 1274, "O": 437}, "rms_displacement_along_one_axis_at_298_K_Å": null, "rms_displacement_along_one_axis_at_0_K_Å": null, "rms_displacement_by_axis_at_298_K_Å": null}, "measured": ["Measured: standard entropy 155 J/(mol K) for NaHSO4(H2O) (298.15 K).", "Measured: standard entropy 155 J/(mol K) for NaHSO4(H2O), or 15.5 J/(K·mol of atoms) (298.15 K)."], "structure": {"cell": {"a": 7.78, "b": 7.724, "c": 7.972, "beta": 117.27}, "sites": [["Na", "4a", 0, 0.0269, 0], ["H", "4a", 0.0531, 0.2599, 0.2955], ["H", "4a", 0.342, 0.3016, 0.7125], ["H", "4a", 0.3827, 0.0402, 0.4963], ["S", "4a", 0.0174, 0.3818, 0.7487], ["O", "4a", 0.0895, 0.2417, 0.6767], ["O", "4a", 0.1592, 0.4815, 0.3383], ["O", "4a", 0.3399, 0.0321, 0.0749], ["O", "4a", 0.4291, 0.1797, 0.3651], ["O", "4a", 0.4729, 0.3433, 0.7513]], "relaxed_in": "r²SCAN", "starting_structure": "a measured one from the Crystallography Open Database"}, "ground_state": {"method": "r²SCAN", "program": "dft", "energy_above_hull_meV_per_atom": 0, "magnetic_order": "none"}, "notes_on_the_results": {"notes": ["No mode is imaginary at the wavevectors that were calculated. Between them the interpolation dips to 12i cm⁻¹ in a few modes, which is probably its own error. Calculated directly at q = (1/4, 0, 0), where it gave 12i, the lowest mode is 22 cm⁻¹. At its other dips, calculated directly, the lowest mode is 25 cm⁻¹ at q = (0, 1/4, 0).", "The zone's boundary is listed only where a wave doubles the cell. The softest mode there has 65% of its kinetic energy on O, 21% on S and 12% on Na. O moves furthest.", "The displacements are unsettled and may be far off, and the sums at 50 to 200 K are less sure than the rest, since they rest on the longest waves, which the interpolation makes too soft.", "The dispersion's lines are in the reciprocal axes of the conventional cell, and run from Γ up to the wave that doubles the primitive cell. A point with * is interpolated, which is least sure for the lowest branches, and can make a real mode imaginary. At ζ = 0 the longitudinal modes have their shift for that direction. Here the interpolation may well make the lowest modes too soft."]}, "run_times": {"this_property": ["r²SCAN single point, 63 runs (20 atoms): from 11 s (64 k-points) to 20 s (72 k-points) on 4 vCPUs (AMD EPYC), summing to 16 min.", "r²SCAN single point, 270 runs: from 6 s (40 atoms, 32 k-points) to 53 s (160 atoms, 9 k-points) on 16 vCPUs (AMD EPYC), summing to 77 min.", "r²SCAN DFPT permittivity and Born charges with their ground state (20 atoms, 45 k-points, further k-points of its own for the field's response): 15 s on 16 vCPUs (AMD EPYC).", "phonopy, phonon spectrum and thermal properties from given force constants (20 atoms): 9 s on 4 vCPUs (AMD EPYC).", "phonopy, phonon density of states from given force constants (20 atoms): 5 s on 4 vCPUs (AMD EPYC).", "phonopy, phonon dispersion from given force constants (20 atoms): 3 s on 4 vCPUs (AMD EPYC).", "Together these used 22 vCPU-hours."]}}